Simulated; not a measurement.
{"formula": "NaFeNbSe3", "space_group": "P2_1/m", "property": "relaxed structure and formation energy", "method": {"name": "r²SCAN", "program": "dft", "known_error": "On compounds other than oxides and halides in our tests, it missed measured formation enthalpies by 0.06 eV per atom and volumes by 1.6% on average. Its competing phases and elements may have used any of our builds. Put on one zero, their energies agreed within 0.13 meV per atom in nine of ten, but about one magnetic run in fifty ended in another state."}, "notes": ["The hull is built from a list of measured and predicted phases of these elements, in the same method. Most of those were relaxed by a learned potential and then loosely by DFT, which in a few left the potential's cell as it was.", "In our tests the cohesive energies of 22 transition metals missed by 0.4 eV per atom on average, and a compound carries its elements' errors in proportion.", "A label such as Se1 counts that element's sites, in the structure's order.", "Our list of phases has no other structure of this formula, so none was compared.", "Its gap is called direct or indirect in the zone of the magnetic cell, which is twice as large as the crystal's primitive cell and folds its bands.", "r²SCAN's large moments can open a gap in a chalcogenide or pnictide of Fe, Co or Ni that is really a metal, as FeSe is, though a real gap may also be over twice as wide.", "r²SCAN can choose the wrong magnetic order, or give one to a crystal that really has none.", "r²SCAN puts the magnetic metals Cr, Fe and Co too low in energy beside many of their compounds, so this crystal's energy above the hull may be too high."], "caution": "Some of these results are doubtful; see the notes after them.", "values": {"formation_energy_eV_per_atom": -0.936, "energy_above_hull_meV_per_atom": 21, "cohesive_energy_eV_per_atom": 4.23, "band_gap_eV": 0.38, "gap_is_direct": true, "least_direct_gap_eV": 0.38, "density_g_per_cm3": 5.38, "volume_Å3_per_atom": 21.03, "magnetic_order": "antiferromagnetic", "kind_of_order_is_decided_in_this_method": false, "net_moment_μB_per_formula_unit": 0.0, "dimensions_of_bonding": 3, "is_polar": false, "nearest_neighbours_Å": {"Fe–Se": 2.4, "Nb–Se": 2.59, "Na–Se": 2.95}, "neighbours": {"Na": "7 Se (2 at 2.95, 4 at 3.06 and 1 at 3.48 Å) [1 more Se at 3.82 Å]", "Fe": "4 Se (1 at 2.40, 2 at 2.50 and 1 at 2.51 Å), 2 Fe at 2.63 Å and 2 Nb at 2.80 Å [FeSe₄ tetrahedron, angles 94 to 118°]", "Nb": "6 Se at 2.59 to 2.75 Å and 2 Fe at 2.80 Å [NbSe₆ octahedron, angles 79 to 108°]", "Se1": "1 Fe at 2.40 Å, 2 Nb at 2.60 Å and 2 Na at 3.06 Å", "Se2": "3 Fe (2 at 2.50 and 1 at 2.51 Å), 1 Nb at 2.59 Å and 3 Na (2 at 3.06 and 1 at 3.48 Å)", "Se3": "3 Nb (2 at 2.68 and 1 at 2.75 Å) and 2 Na at 2.95 Å"}, "shortest_distances_of_other_pairs_Å": {"Na–Na": 3.64, "Nb–Nb": 3.64, "Na–Fe": 3.76, "Na–Nb": 3.89}, "lowest_mixture_of_other_formulas": [{"formula": "NaNb2Se4", "space_group": "Pbcm", "share_of_atoms": 0.583, "formation_energy_eV_per_atom": -1.164, "structure_is_by_analogy": true}, {"formula": "Na3Fe2Se4", "space_group": "Pnma", "share_of_atoms": 0.25, "formation_energy_eV_per_atom": -0.929, "structure_is_from": "the Materials Project"}, {"formula": "FeSe", "space_group": "P4/nmm", "share_of_atoms": 0.111, "formation_energy_eV_per_atom": -0.411, "structure_is_from": "the Materials Project"}, {"formula": "Fe", "share_of_atoms": 0.056}], "energy_above_that_mixture_meV_per_atom": 21}, "structure": {"cell": {"a": 7.805, "b": 3.641, "c": 9.536, "beta": 111.35}, "sites": [["Na", "2e", 0.2362, 0.25, 0.2201], ["Fe", "2e", 0.4177, 0.25, 0.8985], ["Nb", "2e", 0.7938, 0.25, 0.3178], ["Se", "2e", 0.427, 0.25, 0.6497], ["Se", "2e", 0.7602, 0.25, 0.0369], ["Se", "2e", 0.938, 0.25, 0.6275]], "relaxed_in": "r²SCAN", "before_relaxation": {"source": "a calculated one from the Open Quantum Materials Database", "space_group": "P2_1/m", "cell": {"a": 7.796, "b": 3.577, "c": 9.624, "beta": 111.39}, "sites": [["Na", "2e", 0.2296, 0.25, 0.2162], ["Fe", "2e", 0.4185, 0.25, 0.8978], ["Nb", "2e", 0.7912, 0.25, 0.3171], ["Se", "2e", 0.4339, 0.25, 0.6525], ["Se", "2e", 0.7572, 0.25, 0.0386], ["Se", "2e", 0.9347, 0.25, 0.6244]]}}, "notes_on_the_results": {"notes": ["DFT reaches this structure both by itself and after a learned potential has taken the relaxation's first steps. No distortion of lower symmetry was looked for, except any that an order of spins or orbitals brings, so the crystal may be unstable against one.", "Through its 7 Se, Na shares faces with 2 Na and 1 Nb, edges with 2 Na, 3 Fe and 1 Nb, and corners with 5 Fe and 8 Nb. Through its 4 Se, Fe shares edges with 3 Na, 2 Fe and 2 Nb, and corners with 5 Na, 2 Fe (Fe–Se–Fe 94°) and 1 Nb. Through its 6 Se, Nb shares a face with 1 Na, edges with 1 Na, 2 Fe and 4 Nb, and corners with 8 Na and 1 Fe.", "The formation energy is relative to bcc Na, ferromagnetic bcc Fe, bcc Nb and trigonal Se.", "The magnetic order is undecided, since the lowest states are too close to rank with confidence.", "The gap depends on the order: in r²SCAN and on the same k-points, another state, with a net moment of 2.0 μB per formula unit, has no gap."]}, "run_times": {"relaxation_and_ground_state": ["The learned potential PET-OMat, first guess at the structure, which DFT may not use (12 atoms): 11 s on 4 vCPUs (AMD EPYC).", "r²SCAN single point, 2 runs (12 atoms, spin-polarised): 67 s (40 k-points) and 86 s (48 k-points) on 4 vCPUs (Intel Xeon).", "r²SCAN single point (12 atoms, 140 k-points, spin-polarised, light settings): 35 s on 16 vCPUs (Intel Xeon).", "r²SCAN relaxation, 2 runs (12 atoms, spin-polarised): 8 s (60 k-points, 4 steps) and 30 s (168 k-points, 7 steps) on 16 vCPUs.", "r²SCAN single point (12 atoms, 140 k-points, light settings): 23 s on 4 vCPUs (Intel Xeon).", "r²SCAN single point, 16 runs (spin-polarised): from 6 s (12 atoms, 140 k-points, light settings) to 1.8 min (12 atoms, 360 k-points) on 16 vCPUs, summing to 8.0 min.", "r²SCAN single point with band energies, 3 runs (24 atoms, 192 k-points, spin-polarised): from 1.7 min (bands at 15 k-points) to 2.5 min (bands at 63 k-points) on 16 vCPUs (Intel Xeon), summing to 6.7 min.", "Together these used 4.4 vCPU-hours."]}}